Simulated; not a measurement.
{"material": "amorphous Si₆₁Y₃₉ oxynitride with 57% N", "nominal_atomic_percent": {"N": 33.3, "O": 25.12, "Si": 25.37, "Y": 16.22}, "how_its_cells_were_made": "The learned potential PET-MAD-S 1.6 cooled 6 melts of about 100 atoms (starting temperature 3800 to 4200 K) at 85 to 93 K/ps, with its pressure corrected to DFT's, to 45% of their starting temperature, and then to 300 K in a few ps. VASP, in r²SCAN+rVV10 without spin, then relaxed each glass's atoms and volume at 0 K. Springs kept the hot anions from pairing. So fast a quench leaves more disorder than a real glass has, and the composition may really crystallise or unmix.", "cell": "Number 6 of 6. One cell's values scatter about the glass's.", "atoms_in_the_cell": {"N": 33, "O": 26, "Si": 25, "Y": 17}, "structure": {"method": "A learned potential's quench, last relaxed in r²SCAN+rVV10 by our DFT code.", "cubic_cell_side_angstrom": 10.913, "positions_angstrom": {"N": [[2.0, 3.35, 3.59], [7.85, 2.48, 1.82], [7.69, 7.84, 10.81], [8.49, 4.93, 8.32], [3.8, 7.57, 3.51], [4.91, 6.36, 6.07], [2.91, 0.16, 4.82], [0.82, 10.12, 5.83], [6.01, 0.86, 1.02], [3.17, 10.58, 7.6], [4.84, 2.09, 3.91], [9.52, 7.76, 5.11], [9.69, 8.26, 7.73], [1.29, 3.77, 0.21], [1.36, 1.71, 6.9], [2.21, 8.28, 0.93], [5.58, 8.96, 7.36], [5.06, 4.11, 7.81], [2.89, 7.88, 6.67], [1.22, 8.95, 8.61], [4.74, 7.29, 0.72], [5.83, 10.75, 4.8], [10.1, 9.31, 10.32], [1.51, 1.26, 9.66], [1.24, 8.86, 3.42], [10.2, 0.2, 8.14], [2.15, 5.92, 5.2], [7.96, 10.06, 6.52], [3.5, 2.1, 0.47], [6.64, 6.81, 2.59], [4.01, 10.48, 10.5], [1.72, 6.06, 2.32], [2.84, 5.83, 10.32]], "O": [[9.05, 10.43, 3.98], [1.2, 1.36, 1.47], [10.81, 5.21, 3.97], [8.47, 9.8, 1.56], [10.43, 2.88, 2.69], [8.54, 4.46, 3.35], [10.15, 4.2, 6.34], [6.47, 4.29, 5.25], [7.9, 5.3, 0.61], [8.4, 1.99, 4.35], [7.22, 2.41, 9.92], [7.48, 10.21, 9.97], [4.03, 10.84, 2.45], [0.58, 0.79, 3.81], [1.57, 4.84, 8.33], [6.0, 0.73, 7.39], [5.84, 6.69, 8.62], [7.47, 7.21, 6.49], [0.02, 5.89, 10.37], [9.29, 6.96, 1.92], [10.42, 2.84, 8.57], [3.54, 8.1, 9.29], [8.38, 2.4, 7.02], [5.72, 3.7, 0.62], [4.33, 4.59, 3.06], [3.8, 3.86, 5.55]], "Si": [[1.35, 5.03, 9.98], [8.83, 2.88, 3.06], [8.62, 8.47, 6.39], [3.22, 7.39, 10.86], [1.48, 10.3, 4.26], [8.52, 9.35, 0.01], [10.5, 9.48, 8.65], [7.78, 6.81, 1.25], [9.3, 3.64, 7.65], [1.83, 2.17, 0.13], [5.06, 7.31, 2.36], [6.71, 2.29, 0.57], [2.79, 8.98, 7.97], [2.14, 0.24, 6.4], [5.16, 4.64, 6.22], [0.94, 2.1, 2.91], [5.96, 7.37, 7.11], [3.49, 7.03, 5.27], [1.48, 5.27, 3.78], [0.43, 1.46, 8.37], [4.36, 0.59, 0.92], [4.39, 0.44, 4.01], [6.23, 10.21, 6.43], [3.75, 3.35, 3.98], [2.2, 7.73, 2.53]], "Y": [[5.69, 8.84, 9.87], [9.23, 6.77, 9.39], [3.47, 4.36, 1.04], [10.45, 5.13, 1.61], [0.62, 7.91, 6.24], [6.5, 4.46, 2.57], [1.5, 10.0, 10.72], [9.85, 8.73, 3.11], [1.39, 3.86, 6.38], [3.56, 6.0, 8.16], [7.34, 0.27, 2.84], [8.82, 5.61, 5.21], [9.79, 0.53, 5.68], [6.51, 2.09, 5.67], [7.99, 0.79, 8.56], [6.61, 4.58, 9.44], [3.92, 1.17, 8.98]]}}, "density": {"method": "The volume that VASP's r²SCAN+rVV10 gave after the learned potential's quench.", "known_error": "It was 4% from the measured density (root mean square) in 45 oxide glasses and dense films.", "g_per_cm3": 3.95}, "thermal_conductivity": {"method": "Calculated by the harmonic theory of Allen and Feldman, in r²SCAN+rVV10 without spin, by our plane-wave PAW DFT code. That relaxed the cell's atoms again at its volume, to 0.003 eV/Å, and found its force constants by perturbation theory, at 500 eV and Γ. They were interpolated to 4×4×4 wavevectors, with the long-ranged forces of the Born charges. A mode's diffusivity sums its couplings to the others by the heat flux, and we gave that sum's delta function a Gaussian's standard deviation of 1.4 meV, which is four spacings of the lower half of the modes. The modes have Bose–Einstein statistics, and the structure is frozen at every temperature. Anharmonicity, the long free paths of sound waves, any electrons' heat and a film's interfaces are left out.", "known_error": "It usually reads low, and it failed its check on films. For about 55 bulk oxide glasses at room temperature, it gave a median 0.8 of the measured value, and 0.65 to 1.1 for eight in ten. About a quarter of those were measured as diffusivities, which we multiplied by our own heat capacities. For 19 oxide and nitride films the median was 0.8 too, but that range was 0.5 to 1.6, and it predicted the changes between one laboratory's films no better than assuming none. In–Zn and In–Ga–Zn oxides read 0.45 to 0.75, and no oxide of Hf or Zr could be checked. Other temperatures are nearly unchecked, and the cold values can be much lower still, as Si₃N₄'s was at 100 K.", "at_300_k_w_per_m_k": 0.851, "along_x_y_and_z_at_300_k_w_per_m_k": [0.877, 0.786, 0.888], "by_temperature_w_per_m_k": {"100 K": 0.402, "150 K": 0.57, "200 K": 0.693, "250 K": 0.784, "300 K": 0.851, "400 K": 0.94, "500 K": 0.993, "600 K": 1.03}}, "dielectric_response": {"method": "Perturbation theory in r²SCAN+rVV10 by our DFT code, on a shifted 2×2×2 mesh, with the ions' part from the harmonic modes at Γ. One soft mode can dominate that part in a cell.", "known_error": "These weren't themselves checked against measurements. In 356 oxide cells both constants were a median 2% above those of a method in VASP, whose static constant erred by about 25% against measured oxides. That one was 1.6 to 1.8 times too high for five of nine films with much La or Zr, and only 0.4 to 0.6 of the four highest measured constants, those of Nb₂O₅, SrTa₂O₆, LaLuO₃ and a bismuth borate.", "electronic_dielectric_constant": 4.07, "static_dielectric_constant": 13.3, "mean_born_charges_e": {"N": -2.54, "O": -2.22, "Si": 3.17, "Y": 3.66}}, "run_times": ["r²SCAN+rVV10 relaxation, perturbation theory with a field and Allen–Feldman sums in our DFT code (101 atoms): 478 s on 16 vCPUs (AMD EPYC)."]}